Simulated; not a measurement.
{"formula": "MoC", "space_group": "P6_3/mmc", "property": "relaxed structure and ground state", "method": {"name": "r²SCAN0", "program": "dft", "in_general": "The crystal is relaxed with density functional theory in a plane-wave PAW code, using r²SCAN0, a hybrid of r²SCAN with a quarter of exact exchange, with spin. DFT starts from a learned potential's guess (PET-MAD or PET-OMat) where that lies near the starting structure, and from the starting structure too where the guess goes far. A few collinear magnetic orders are tried wherever a moment survives, and the relaxation keeps the starting symmetry unless such an order lowers it. All this is at 0 K, for perfectly ordered crystals, without zero-point energy, spin–orbit coupling, a Hubbard U or long-range dispersion forces. Here r²SCAN relaxes each crystal first and searches its magnetic orders. r²SCAN0 then relaxes it again on a coarser k-mesh, and its energy is corrected to the usual mesh by the change that r²SCAN shows between the two. In HSE06, where we tested it, that leaves an error of about 2 meV per atom in an insulator, and up to 20 in a metal. Where both functionals give a crystal no moments and a gap of over 0.15 eV, and r²SCAN shows that the coarser mesh displaces its structure, that is corrected in the same way."}, "notes": ["r²SCAN0 began from r²SCAN's result, and ran on a coarser k-mesh. Its energy is corrected to the usual mesh by the change that r²SCAN shows between the two, which in a metal leaves it uncertain by 5 to 20 meV per atom."], "values": {"volume_Å3_per_atom": 10.21, "density_g_per_cm3": 8.78, "formation_energy_eV_per_atom": 0.157, "band_gap_eV": 0.0, "magnetic_order": "none"}, "structure": {"cell": {"a": 3.002, "c": 10.463}, "sites": [["Mo", "4f", "1/3", "2/3", 0.6193], ["C", "2a", 0, 0, 0], ["C", "2c", "1/3", "2/3", 0.25]], "relaxed_in": "r²SCAN0", "starting_structure": "a calculated one from the Materials Project", "before_relaxation": {"space_group": "P6_3/mmc", "cell": {"a": 2.993, "c": 10.93}, "sites": [["Mo", "4f", "1/3", "2/3", 0.6212], ["C", "2a", 0, 0, 0], ["C", "2c", "1/3", "2/3", 0.25]]}}, "notes_on_the_results": {"notes": ["Relaxed MoC: space group P6_3/mmc, 8 atoms in the primitive cell, 10.21 Å³ per atom, 8.78 g/cm³", "Neighbours: Mo has 6 C (3 at 2.14 and 3 at 2.21 Å) and 10 Mo (1 at 2.74, 6 at 3.00 and 3 at 3.04 Å) [MoC₆ octahedron, angles 86 to 92°]. C1 has 6 Mo at 2.14 Å. C2 has 6 Mo at 2.21 Å.", "DFT ends in this structure both from the starting structure and from a learned potential's guess. Those two relaxations were in r²SCAN, from whose result r²SCAN0 went on.", "Formation energy: 0.157 eV per atom, from bcc Mo (space group Im-3m) and graphite (space group P6_3/mmc).", "Magnetism: no moments. No lower state with moments came from a search in r²SCAN, or from a start with high spins in r²SCAN0.", "r²SCAN had relaxed the crystal to 10.46 Å³ per atom.", "Band gap (r²SCAN0): none, so it is a metal."]}, "run_times": {"this_calculation": ["The learned potential PET-MAD, first guess at the structure, which DFT may not use (8 atoms): 12 s on 4 vCPUs (AMD EPYC).", "r²SCAN single point, 12 runs (8 atoms): from 2 s (192 k-points) to 7 s (576 k-points, spin-polarised, light settings) on 4 vCPUs (AMD EPYC), summing to 58 s.", "r²SCAN single point, 2 runs (16 atoms, 288 k-points, spin-polarised, light settings): 8 to 9 s each on 16 vCPUs (Intel Xeon).", "r²SCAN relaxation, 2 runs (8 atoms): 5 s (243 k-points, 6 steps) and 9 s (576 k-points, 10 steps) on 4 vCPUs (AMD EPYC).", "r²SCAN relaxation (8 atoms, 1,280 k-points, 6 steps): 5 s on 16 vCPUs (Intel Xeon).", "r²SCAN0 single point, 3 runs (8 atoms, 192 k-points): from 19 s to 4.7 min (spin-polarised) on 16 vCPUs, summing to 7.5 min.", "r²SCAN0 relaxation (8 atoms, 192 k-points, 6 steps): 84 s on 16 vCPUs (Intel Xeon).", "Together these used 2.6 vCPU-hours."]}}